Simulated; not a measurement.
{"formula": "Y2GeMoO8", "space_group": "I-4", "property": "second-order optical susceptibility", "method": {"name": "r²SCAN perturbation theory to third order, for the electrons at low frequency with the ions held", "program": "The DFT code, with our own scripts for the figures over directions", "known_error": "In our tests on 17 crystals with gaps over 1.5 eV in r²SCAN, a main entry was typically 15% from the one measured with infrared light and at worst 3 times it, in NaNO₂, and small entries were far rougher."}, "notes": ["The response has local fields but no excitons, and keeps r²SCAN's own gap, which is about 2.9 eV on its k-mesh, though a mesh can miss the band edges.", "d is half of χ⁽²⁾, in Voigt's notation with x, y and z along a, b and c. Symmetry, and Kleinman's at low frequency, gives the entries that aren't listed, and all change sign in the inverted crystal.", "A powder's d is Kurtz and Perry's root mean square over orientations, which ignores phase matching. The largest d is a size, without its sign.", "The remaining notes are on the crystal's structure and ground state.", "The gap in r²SCAN is typically 20 to 30% too narrow, by our tests."], "values": {"powder_d_pm_per_V": 2.8, "largest_d_with_pump_and_harmonic_polarised_alike_pm_per_V": 3.83, "light_polarised_for_that_d": "at θ = 55° from z and φ = 34° from x", "d_pm_per_V": {"d14": 3.05, "d31": 1.29}, "refractive_indices_for_light_polarised": {"across c": 2.114, "along c": 2.035}, "miller_ratio_pm_per_V": 0.074}, "structure": {"cell": {"a": 5.093, "c": 11.037}, "sites": [["Y", "2a", 0, 0, 0], ["Y", "2c", 0, 0.5, 0.25], ["Ge", "2b", 0, 0, 0.5], ["Mo", "2d", 0, 0.5, 0.75], ["O", "8g", 0.1559, 0.2418, 0.8318], ["O", "8g", 0.1671, 0.7575, 0.4134]], "relaxed_in": "r²SCAN", "starting_structure": "a guess, made by putting other elements into another crystal's structure, and relaxing or resizing it with learned potentials"}, "ground_state": {"method": "r²SCAN", "program": "dft", "energy_above_hull_meV_per_atom": 0, "magnetic_order": "none"}, "notes_on_the_results": {"notes": ["Miller's ratio is the powder's d over the cube of the mean linear susceptibility. The run bounds its own numerical error at 0.01 pm/V in an entry of d."]}, "run_times": {"this_property": ["r²SCAN DFPT Raman tensors and χ⁽²⁾ with their ground state (12 atoms, 5×5×5 k-mesh, further k-points of its own for the field's response): 38 s on 16 vCPUs (Intel Xeon)."]}}